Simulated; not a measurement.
{"formula": "AlRh2O6", "space_group": "P4_2/mnm", "property": "relaxed structure and formation energy", "method": {"name": "r²SCAN", "program": "dft", "known_error": "On oxides and halides in our tests, it missed measured formation enthalpies by 0.07 eV per atom and volumes by 1% on average. Its competing phases and elements may have used any of our builds. Put on one zero, their energies agreed within 0.13 meV per atom in nine of ten, but about one magnetic run in fifty ended in another state."}, "notes": ["A learned potential took the relaxation's first steps, and DFT finished it. No distortion of lower symmetry was looked for, except any that an order of spins or orbitals brings, so the crystal may be unstable against one.", "The hull is built from a list of measured and predicted phases of these elements, in the same method. Most of those were relaxed by a learned potential and then loosely by DFT, which in a few left the potential's cell as it was.", "In our tests the cohesive energies of 22 transition metals missed by 0.4 eV per atom on average, and a compound carries its elements' errors in proportion.", "The states at the Fermi level are averaged over about 0.1 eV.", "A label such as O1 counts that element's sites, in the structure's order.", "The formation energy is relative to fcc Al, fcc Rh and O₂ molecules.", "Our list of phases has no other structure of this formula, so none was compared.", "Without a U, r²SCAN can turn an insulating oxide or halide with moments into a metal.", "r²SCAN can give a metal moments that are too large, or that the real one lacks, and can choose the wrong order."], "values": {"formation_energy_eV_per_atom": -1.517, "energy_above_hull_meV_per_atom": 41, "cohesive_energy_eV_per_atom": 5.02, "band_gap_eV": 0.0, "states_at_fermi_level_per_eV_per_atom": 0.31, "unenhanced_sommerfeld_coefficient_mJ_per_K2_per_mol_of_atoms": 0.74, "density_g_per_cm3": 6.15, "volume_Å3_per_atom": 9.87, "magnetic_order": "antiferromagnetic", "kind_of_order_is_decided_in_this_method": true, "net_moment_μB_per_formula_unit": 0.0, "dimensions_of_bonding": 3, "is_polar": false, "nearest_neighbours_Å": {"Al–O": 1.89, "Rh–O": 1.93}, "neighbours": {"Al": "6 O at 1.89 Å [AlO₆ octahedron, angles 80 to 100°]", "Rh": "6 O (2 at 1.93, 2 at 1.96 and 2 at 1.97 Å) [RhO₆ octahedron, angles 77 to 102°]", "O1": "1 Al at 1.89 Å and 2 Rh at 1.97 Å", "O2": "1 Al at 1.89 Å and 2 Rh at 1.93 and 1.96 Å"}, "shortest_distances_of_other_pairs_Å": {"Al–Rh": 2.99, "Rh–Rh": 3.03}, "lowest_mixture_of_other_formulas": [{"formula": "RhO2", "space_group": "P4_2/mnm", "share_of_atoms": 0.667, "formation_energy_eV_per_atom": -0.956, "structure_is_from": "the Materials Project"}, {"formula": "Al2O3", "space_group": "R-3c", "share_of_atoms": 0.278, "formation_energy_eV_per_atom": -3.308, "structure_is_from": "the Materials Project"}, {"formula": "O2", "space_group": "C2/m", "share_of_atoms": 0.056, "formation_energy_eV_per_atom": -0.028, "structure_is_from": "the Materials Project"}], "energy_above_that_mixture_meV_per_atom": 41}, "structure": {"cell": {"a": 4.442, "c": 9}, "sites": [["Al", "2a", 0, 0, 0], ["Rh", "4e", 0, 0, 0.3318], ["O", "4f", 0.3001, 0.3001, 0], ["O", "8j", 0.3068, 0.3068, 0.3387]], "relaxed_in": "r²SCAN", "before_relaxation": {"source": "a calculated one from the Alexandria database", "space_group": "P4_2/mnm", "cell": {"a": 4.503, "c": 9.115}, "sites": [["Al", "2a", 0, 0, 0], ["Rh", "4e", 0, 0, 0.3315], ["O", "4f", 0.299, 0.299, 0], ["O", "8j", 0.3076, 0.3076, 0.3394]]}}, "notes_on_the_results": {"notes": ["Through its 6 O, Al shares edges with 2 Rh, and corners with 8 Rh. Through its 6 O, Rh shares edges with 1 Al and 1 Rh, and corners with 4 Al and 4 Rh (Rh–O–Rh 126°).", "The relaxed crystal is itself among the listed phases, one from Alexandria."]}, "run_times": {"relaxation_and_ground_state": ["The learned potential PET-MAD, first guess at the structure, which DFT may not use (18 atoms): 17 s on 4 vCPUs (AMD EPYC).", "r²SCAN single point, 10 runs (18 atoms): from 7 s (100 k-points, light settings) to 47 s (100 k-points, spin-polarised, light settings) on 4 vCPUs (AMD EPYC), summing to 3.6 min.", "r²SCAN single point, 10 runs (spin-polarised): from 12 s (18 atoms, 512 k-points) to 35 s (36 atoms, 64 k-points, light settings) on 16 vCPUs (AMD EPYC), summing to 3.3 min.", "r²SCAN relaxation, 7 runs (spin-polarised): from 17 s (18 atoms, 216 k-points, 6 steps) to 43 s (36 atoms, 256 k-points, 2 steps) on 16 vCPUs (AMD EPYC), summing to 3.8 min.", "r²SCAN single point with band energies (36 atoms, 256 k-points, bands at 123 k-points, spin-polarised): 80 s on 16 vCPUs (AMD EPYC).", "Together these used 2.5 vCPU-hours."]}}